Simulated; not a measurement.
{"formula": "TiO2", "space_group": "I4_1/amd", "property": "the optical frequencies, with the atoms that move in each", "method": {"name": "lattice dynamics at Γ, starting from the crystal as relaxed in optB86b-vdW", "program": "VASP 6.6.1", "run_in": "optB86b-vdW", "as_run": ["VASP calculated the vibrations at Γ from displacements in optB86b-vdW, for the relaxed crystal."], "in_general": "The harmonic frequencies at the zone centre of the primitive cell are calculated in the ground state's own method and magnetic order, for a metal or an insulator. They leave out the longitudinal shift, anharmonicity and the rest of the zone, so they can't show that a crystal is stable. Against 15 or more crystals' measurements, r²SCAN's and HSE06's highest frequency was typically 2 or 3% off, more if soft. Our DFT code gives the force constants, or VASP the forces on displaced atoms, from which our own scripts take them. The scripts impose the crystal's symmetry and the acoustic sum rule, and find the modes."}, "notes": ["VASP calculated the vibrations at Γ from displacements in optB86b-vdW, for the relaxed crystal."], "structure": {"origin_choice": 2, "cell": {"a": 3.794, "c": 9.543}, "sites": [["Ti", "4a", 0, 0.75, 0.125], ["O", "8e", 0, 0.25, 0.0835]], "relaxed_in": "optB86b-vdW", "starting_structure": "a measured one from the Crystallography Open Database"}, "values": {"lowest_optical_vibration_at_Γ_in_cm⁻¹": 126, "highest_vibration_at_Γ_without_the_longitudinal_shift_in_cm⁻¹": 612}, "notes_on_the_results": {"notes": ["Optical vibrations at Γ in cm⁻¹, each with the element that has the largest share of its kinetic energy: 126 (×2, 98% Ti), 175 (×2, 99% O), 219 (×2, 62% O), 320 (60% O), 371 (100% Ti), 417 (×2, 98% O), 489 (100% O), 506 (100% O), 531 (100% O), 612 (×2, 100% O). In a polar crystal these are the transverse frequencies.", "Each element's frequency in cm⁻¹, if one of its atoms moved in every primitive cell, all in step, with the other atoms held, as a root mean square over sites and directions: Ti 206 and O 413. That leaves out the forces between an atom and its own copies, the nearest 3.8 Å away, so an atom that moved alone could be far faster. The root mean square of all the frequencies at Γ, with the three acoustic ones as zero, is 358 cm⁻¹."]}, "run_times": {"this_calculation": ["VASP, optB86b-vdW forces in one displaced cell for Γ phonons, 5 runs (6 atoms, 200 k-points): 48 to 76 s each on 16 vCPUs, summing to 5.1 min."]}}